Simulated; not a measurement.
{"formula": "CsKHfS3", "space_group": "C2/c", "property": "spin–orbit splittings at the band edges", "method": {"name": "r²SCAN with spin–orbit coupling", "program": "dft", "known_error": "In our tests on 11 semiconductors with no atom heavier than tellurium, r²SCAN's split-off energies were typically 5% under the measured ones (in Carrier and Wei, arXiv:cond-mat/0403409), while its gaps are usually too narrow, and its spin splittings have had only one test against measurement (Sakano et al., arXiv:1205.3005)."}, "notes": ["The bands, and so the gap, were made self-consistent with spin–orbit coupling, with no atom moved.", "The crystal has an inversion, which with time reversal keeps every level twofold, so no band's spins are split.", "Coordinates of k are in the reciprocal axes of the conventional cell.", "The remaining notes are on the crystal's structure and ground state.", "The gap in r²SCAN+rVV10 is typically 20 to 30% too narrow, by our tests."], "structure": {"cell": {"a": 7.404, "b": 14.793, "c": 6.873, "beta": 102.64}, "sites": [["Cs", "4e", 0, 0.2565, 0.25], ["K", "4e", 0, 0.5896, 0.25], ["Hf", "4e", 0, 0.9529, 0.25], ["S", "4e", 0, 0.7936, 0.25], ["S", "8f", 0.217, 0.0398, 0.5038]], "relaxed_in": "r²SCAN+rVV10", "starting_structure": "a calculated one from the Alexandria database"}, "values": {"r²SCAN_gap_without_the_coupling_eV": 2.61, "r²SCAN_gap_with_the_coupling_eV": 2.61, "valence_top_at": "near k = (0, 0.67, 0)", "conduction_bottom_at": "near k = (0.22, 1, 0.28)", "valence_spin_splitting_meV": 0, "valence_spin_splitting_coefficient_α_eV_Å": 0, "conduction_spin_splitting_meV": 0, "conduction_spin_splitting_coefficient_α_eV_Å": 0}, "ground_state": {"method": "r²SCAN+rVV10", "program": "dft", "energy_above_hull_meV_per_atom": 21, "magnetic_order": "none"}, "notes_on_the_results": {"notes": ["Without the coupling, neither edge is a threefold level that lies clear of the other bands, so no split-off energy is given."]}, "run_times": {"this_property": ["r²SCAN single point, 2 runs (12 atoms): 14 s (24 k-points) and 16 s (120 k-points) on 4 vCPUs.", "r²SCAN single point with band energies (12 atoms, 24 k-points, bands at 82 k-points): 16 s on 16 vCPUs (Intel Xeon).", "r²SCAN single point with band energies (12 atoms, 24 k-points, bands at 40 k-points): 27 s on 4 vCPUs (Intel Xeon).", "r²SCAN+SOC single point with band energies (12 atoms, 24 k-points, with a search for the band edges over many further k-points): 20 s on 16 vCPUs (Intel Xeon).", "Together these used 13 vCPU-minutes."]}}